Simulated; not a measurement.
{"formula": "CsEu2I5", "space_group": "P2_1/c", "property": "magnetic ordering temperature, exchange couplings and magnons", "method": {"name": "r²SCAN+U (U = 5.4 eV on Eu) linear response, with a classical Monte Carlo", "program": "The DFT code and UppASD 6.0.2", "known_error": "It gave 0.5 to 2.9 times the measured one, and came within a quarter for none."}, "notes": ["These values belong to the calculated collinear order, which may well not be the real one, and another order would have others.", "The spins are turned slightly, with all the electrons free to relax, and the energy is mapped on E = −Σ J e·e over pairs of unit vectors, so a positive J favours parallel spins.", "The Curie–Weiss temperature is much rougher than an ordering temperature, and can have the wrong sign where couplings compete.", "A coupling's neighbours are the number of such pairs that an atom of its first site has, on average.", "With the same couplings, quantum spins S would have mean-field and Curie–Weiss temperatures (S + 1)/S times as large as these classical ones.", "The model leaves out the spins' dipolar energy, which matters where they order at a few kelvin.", "With a U the couplings and magnons may still be too strong. Classical spins order too low, which can hide that in the temperature.", "An element's sites are numbered as they come in the structure.", "The values leave out spin–orbit coupling.", "The remaining notes are on the crystal's structure and ground state.", "r²SCAN can make the volume of a compound of divalent Eu 5% too small.", "r²SCAN puts europium's filled 4f states too high, so the real gap may be much wider than r²SCAN's.", "With spin–orbit coupling a gap in r²SCAN+rVV10 is usually too narrow, so it needn't be nearer the real one than the gap without.", "r²SCAN+rVV10 can choose the wrong magnetic order, or give one to a crystal that really has none."], "caution": "The crystal's structure or ground state is in some doubt; see the notes after the results.", "values": {"curie_temperature_K": 1.6, "mean_field_temperature_K": 2.8, "curie_weiss_temperature_K": 2.8, "model_keeps_the_order": true, "magnon_bandwidth_meV": 0.37, "spin_wave_stiffness_meV_Å2": 0.55, "exchange_stiffness_pJ_per_m": 0.01, "mean_spins_with_what_they_induce_μB": {"Eu1": 7.0, "Eu2": 7.0}, "chief_couplings": [{"pair": "Eu2–Eu2", "distance_Å": 4.92, "neighbours": 2, "J_meV": 0.06}, {"pair": "Eu1–Eu2", "distance_Å": 5.05, "neighbours": 1, "J_meV": 0.15}, {"pair": "Eu1–Eu2", "distance_Å": 5.09, "neighbours": 1, "J_meV": 0.1}, {"pair": "Eu1–Eu2", "distance_Å": 5.33, "neighbours": 1, "J_meV": 0.16}, {"pair": "Eu1–Eu2", "distance_Å": 5.41, "neighbours": 1, "J_meV": 0.16}, {"pair": "Eu1–Eu1", "distance_Å": 5.17, "neighbours": 1, "J_meV": 0.1}, {"pair": "Eu1–Eu1", "distance_Å": 5.36, "neighbours": 1, "J_meV": 0.18}]}, "structure": {"cell": {"a": 10.152, "b": 9.023, "c": 14.123, "beta": 90.41}, "sites": [["Cs", "4e", 0.0071, 0.0612, 0.3326], ["Eu", "4e", 0.2547, 0.5761, 0.4926], ["Eu", "4e", 0.4983, 0.5328, 0.1802], ["I", "4e", 0.0398, 0.1789, 0.0728], ["I", "4e", 0.2779, 0.6842, 0.7178], ["I", "4e", 0.2863, 0.1568, 0.8142], ["I", "4e", 0.291, 0.5439, 0.9975], ["I", "4e", 0.4562, 0.1642, 0.0958]], "relaxed_in": "r²SCAN+rVV10", "starting_structure": "a calculated one from the Materials Project"}, "ground_state": {"method": "r²SCAN+rVV10", "program": "dft", "energy_above_hull_meV_per_atom": 0, "magnetic_order": "ferromagnetic", "kind_of_order_is_decided_in_this_method": false}, "notes_on_the_results": {"notes": ["Europium's couplings are weak, so they can be sensitive to the PAW data, to the U, and to the orbitals on which that acts, which here are orthogonalised pseudo-atomic ones.", "In this calculation it is an insulator.", "All of one atom's couplings add up to: Eu1 +0.74, Eu2 +0.70 meV. The model fades them out between 7 and 14 Å, and each sum is of the faded ones, though the chief couplings are given whole.", "In the model this order is stable against every small turn, so no spiral, canting or other order lies lower.", "The magnons are from linear spin-wave theory without anisotropy. Their stiffness is the geometric mean of three principal values that run from 0.28 to 1.1 meV Å².", "The response is on a k-mesh of 18 points, with a smearing of 0.05 eV.", "The remaining notes are on the crystal's structure and ground state.", "The magnetic order is undecided, since the lowest states are too close to rank with confidence.", "The gap depends on the order: in r²SCAN+rVV10 and on the same k-points, another state, with opposed spins and no net moment, has a gap that is 0.06 eV wider.", "The ground state's band edges weren't searched for again with spin–orbit coupling, so its gap with that may be too wide."]}, "run_times": {"this_property": ["r²SCAN+U single point (32 atoms, 18 k-points, spin-polarised, light settings): 26 s on 16 vCPUs (Intel Xeon).", "r²SCAN+U single point with exchange couplings (32 atoms, 18 k-points, spin-polarised): 9.0 min on 16 vCPUs (AMD EPYC).", "UppASD, classical Heisenberg Monte Carlo temperature scan with the model's ground state and spin waves (8 spins and 300 couplings per cell, supercells of some thousands of spins): 76 s on 2 vCPUs (AMD EPYC).", "Together these used 2.5 vCPU-hours."]}}